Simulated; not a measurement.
{"formula": "CrMn4Ru", "space_group": "C2", "property": "plasma frequency and Fermi velocity", "method": {"name": "r²SCAN", "program": "The DFT code and BoltzTraP2 26.3.1", "known_error": "In our tests on 28 metals, its plasma frequencies missed the measured ones by 13% in the median and were mostly too high, most of all in the magnets Fe and FeSn, at 1.7 and 2.6 times the measured."}, "notes": ["BoltzTraP2 interpolated the bands from 345 irreducible k-points. The sums over the Fermi surface are at 300 K, without spin–orbit coupling. The plasma frequency is Drude's, unscreened. All electrons are taken to have one mean free path λ, which isn't calculated. Correlations that make electrons heavier are left out.", "These are the figures of the magnetic order that is given, and can change much with that order.", "The remaining notes are on the crystal's structure and ground state.", "r²SCAN puts the magnetic metals Cr, Fe and Co too low in energy beside many of their compounds, so one that has been made can seem unstable, most of all where that element is among its competing phases.", "r²SCAN can give a metal moments that are too large, or that the real one lacks, and can choose the wrong order.", "r²SCAN's large moments on Mn made several metals' volumes over 5% too large in our tests."], "values": {"plasma_frequency_eV": 2.02, "rms_fermi_velocity_1e5_m_per_s": 1.82, "resistivity_times_mean_free_path_1e-16_ohm_m2": 24.2, "lowest_plasma_frequency_eV": 1.3, "highest_plasma_frequency_eV": 2.3, "resistivity_times_mean_free_path_along_best_axis_1e-16_ohm_m2": 18.7, "resistivity_times_mean_free_path_along_worst_axis_1e-16_ohm_m2": 50.7}, "structure": {"cell": {"a": 6.904, "b": 6.836, "c": 4.831, "beta": 132.78}, "sites": [["Cr", "2a", 0, 0, 0], ["Mn", "4c", 0.0648, 0.6268, 0.8046], ["Mn", "4c", 0.2478, 0.8912, 0.6947], ["Ru", "2b", 0, 0.2616, 0.5]], "relaxed_in": "r²SCAN", "starting_structure": "a calculated one from the Alexandria database"}, "ground_state": {"method": "r²SCAN", "program": "dft", "energy_above_hull_meV_per_atom": 247, "magnetic_order": "antiferromagnetic"}, "notes_on_the_results": {"notes": ["The plasma frequency is 2.30 eV along b, 2.28 along a and 1.30 normal to the ab plane, with a root mean square of 2.02. On their own k-mesh, these sums have 0.65 states per eV and atom at the Fermi level.", "The resistivity times λ is 18.7 × 10⁻¹⁶ Ω m² along b, 19.7 at 3° from a and 50.7 at 3° from the normal to the ab plane, with a harmonic mean of 24.2.", "The remaining notes are on the crystal's structure and ground state.", "The crystal's relaxation began in space group F-43m with 6 atoms in the primitive cell, and didn't keep that symmetry."]}, "run_times": {"this_property": ["r²SCAN single point with band energies, 3 runs (12 atoms, 500 k-points, spin-polarised): from 30 s (bands at 141 k-points) to 75 s (bands at 320 k-points) on 16 vCPUs (AMD EPYC), summing to 2.6 min.", "BoltzTraP2, band interpolation and Boltzmann transport, 2 runs (12 atoms, 14 bands): 6 s (141 irreducible k-points) and 7 s (345 irreducible k-points) on 4 vCPUs (AMD EPYC).", "Together these used 42 vCPU-minutes."]}}